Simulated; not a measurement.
{"material": "amorphous Zn₀.₉Ta₀.₁O₁.₁₅ on 4H-SiC", "family": "amorphous insulators on GaN and silicon carbide", "design": {"channel": "4H-SiC", "host": "Zn", "guest": "Ta", "share": 0.1, "nitrogen": 0}, "what": "band alignment of amorphous Zn₀.₉Ta₀.₁O₁.₁₅ on 4H-SiC(0001)", "method": "The line-up is the mean of 10 stacks in r²SCAN, and the insulator's edges are the median of 6 vibrating cells in dielectric-dependent PBE0. All were quenched with the learned potential PET-MAD. The channel's edges are HSE06's, with spin–orbit coupling. The code is our DFT code, but for the channel's lattice and spin–orbit shift and the permittivity, which are VASP's. The interfaces are abrupt, with no interlayer. A stack has a gap if r²SCAN gives it over 0.3 eV at its one k-point. The others are averaged in, and the barriers are unsound if they are the majority. The optical permittivity is from r²SCAN in VASP.", "check_against_measurements": {"summary": "Barriers for holes were compared with 18 photoemission values from three groups, mostly of simple oxides on GaN. A change of insulator within one group's values was 0.63 eV off, against 1.03 eV for predicting no change, but among the metal oxides alone it was hardly better than predicting no change. Barriers for electrons failed the same check (1.6 eV off, no better than no change), and oxynitrides, the interface's own dipole and the other properties are unchecked.", "properties": {"barrier for holes": {"bar": "missed, with an error in a change of 0.63 eV, where 0.5 was allowed and predicting no change gives 1.03", "least_change_taken_as_resolved": "0.65 eV"}}, "failed": {"barrier for electrons": "an error in a change of 1.63 eV, against a bar of 0.50 and 1.60 for predicting no change"}}, "known_limit": "Against 12 measured cases on GaN and SiC, ten of this method's conduction edges were within about 0.8 eV, as often high as low. MgO's was about 3 eV too low, and that of an oxide of Al and Ti 1.5 eV too high. So a change in the barrier for electrons between insulators was no better than predicting none.", "caveats": ["By our own rule, a cell is partly crystallised if its cations' strongest Bragg peak is over half a perfect crystal's. Glassy ones have 0.15 to 0.4 of it, and some lie between.", "The hybrid's gaps of these glasses can miss those of real films by about 2 eV either way. Silica's is 9.9 eV against a measured 8.9 (Afanas'ev and Stesmans, 2000), and MgO's barriers on GaN are 2.3 eV for holes and 0.1 for electrons, against a measured 1.2 and 2.8 (Supardan and colleagues, 2019)."], "percent_of_stacks_with_a_gap": 100.0, "channel_gap_ev": 3.137, "values": {"electron_barrier_ev": -1.227, "hole_barrier_ev": 1.652, "insulator_gap_ev": 3.562, "density_g_cm3": 5.888, "optical_permittivity": 4.14}, "standard_errors_of_sampling": {"electron_barrier_ev": 0.084, "hole_barrier_ev": 0.078, "insulator_gap_ev": 0.026, "density_g_cm3": 0.069, "optical_permittivity": 0.043}, "partly_crystallised_but_counted_with_the_rest": {"stacks": "0 of 10", "cells_of_the_glass": "0 of 6"}, "definitions": "The barrier for holes is the channel's valence edge less the insulator's, and that for electrons is the insulator's conduction edge less the channel's. By our own rule, the glass's valence edge passes over one filled level for every 20 anions, which in oxides usually puts it 0.2 to 0.7 eV under the highest, and with nitrogen can put it further. Its conduction edge passes over up to as many empty levels that are spread over fewer than ten atoms.", "run_times": ["r²SCAN and HSE06 on the channel's crystal in our DFT code (8 atoms): 8 s on 16 vCPUs (Intel Xeon).", "melt, quench and vibrations of the glass with PET-MAD, 6 runs (131 atoms): 2,982 to 3,126 s each on 4 vCPUs (AMD EPYC).", "r²SCAN relaxation of the glass in our DFT code, 6 runs (131 atoms): 144 to 1,215 s each on 16 vCPUs (AMD EPYC, Intel Xeon).", "levels of the glass in our DFT code, once with HSE06 and twice with dielectric-dependent PBE0, 6 runs (131 atoms): 438 to 1,562 s each on 16 vCPUs (AMD EPYC, Intel Xeon).", "melt and quench of the insulator on the channel with PET-MAD, 10 runs (303 atoms): 1,312 to 2,355 s each on 16 vCPUs (AMD EPYC).", "r²SCAN relaxation of the stack in our DFT code, 10 runs (399 atoms): 223 to 503 s each on 16 vCPUs (AMD EPYC, Intel Xeon)."]}